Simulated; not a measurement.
{"formula": "ErNi5Si3", "space_group": "Pnma", "property": "relaxed structure and formation energy", "method": {"name": "r²SCAN", "program": "our DFT code", "known_error": "On compounds of trivalent lanthanides with 4f in the core in our tests, it missed measured volumes by 1.5% and five formation enthalpies by 0.1 eV per atom on average. Its competing phases and elements may have used any of our builds. Put on one zero, their energies agreed within 0.13 meV per atom in nine of ten, but about one magnetic run in fifty ended in another state."}, "notes": ["A learned potential took the relaxation's first steps, and DFT finished it. No distortion of lower symmetry was looked for, except any that an order of spins or orbitals brings, so the crystal may be unstable against one.", "The hull is built from a list of measured and predicted phases of these elements, in the same method. Most of those were relaxed by a learned potential and then loosely by DFT, which in a few left the potential's cell as it was.", "The states at the Fermi level are averaged over about 0.1 eV.", "A label such as Ni1 counts that element's sites, in the structure's order.", "The formation energy is relative to hcp Er (taken without spin, though weak 5d moments would lower that metal by about 20 meV per atom in r²SCAN with 4f frozen), ferromagnetic fcc Ni and diamond Si.", "Our list of phases has no other structure of this formula, so none was compared.", "Er is calculated as trivalent, with its 4f electrons held in the core, so their moment and levels are left out. Its PAW file is pslibrary's, regenerated with an added f projector that was set by agreement with VASP.", "Holding 4f in the core leaves false steps in formation energy from one lanthanide to the next. The energy above the hull mostly cancels these steps. A frozen 4f shell overstates the lanthanides' contraction."], "structure": {"cell": {"a": 18.505, "b": 3.748, "c": 6.564}, "sites": [["Er", "4c", 0.144, 0.25, 0.1232], ["Ni", "4c", 0.0153, 0.25, 0.3842], ["Ni", "4c", 0.1153, 0.25, 0.6447], ["Ni", "4c", 0.2935, 0.25, 0.9319], ["Ni", "4c", 0.3006, 0.25, 0.3166], ["Ni", "4c", 0.4945, 0.25, 0.6338], ["Si", "4c", 0.2378, 0.25, 0.6233], ["Si", "4c", 0.414, 0.25, 0.9191], ["Si", "4c", 0.4257, 0.25, 0.3448]], "relaxed_in": "r²SCAN", "before_relaxation": {"source": "a calculated one from the Materials Project", "space_group": "Pnma", "cell": {"a": 18.672, "b": 3.779, "c": 6.647}, "sites": [["Er", "4c", 0.1441, 0.25, 0.1223], ["Ni", "4c", 0.0138, 0.25, 0.3819], ["Ni", "4c", 0.1145, 0.25, 0.6434], ["Ni", "4c", 0.2943, 0.25, 0.9292], ["Ni", "4c", 0.2998, 0.25, 0.3159], ["Ni", "4c", 0.4946, 0.25, 0.6315], ["Si", "4c", 0.2376, 0.25, 0.6212], ["Si", "4c", 0.415, 0.25, 0.9131], ["Si", "4c", 0.4246, 0.25, 0.3469]]}}, "values": {"formation_energy_eV_per_atom": -0.726, "energy_above_hull_meV_per_atom": 0, "band_gap_eV": 0.0, "states_at_fermi_level_per_eV_per_atom": 0.43, "unenhanced_sommerfeld_coefficient_mJ_per_K2_per_mol_of_atoms": 1.01, "density_g_per_cm3": 7.95, "volume_Å3_per_atom": 12.65, "magnetic_order_without_4f_moments": "none", "dimensions_of_bonding": 3, "is_polar": false, "nearest_neighbours_Å": {"Ni–Si": 2.23, "Er–Si": 2.88}, "neighbours": {"Er": "6 Si (2 at 2.88, 2 at 2.90 and 2 at 2.92 Å) and 11 Ni at 2.93 to 3.24 Å", "Ni1": "4 Si (1 at 2.24, 1 at 2.28 and 2 at 2.30 Å), 5 Ni (2 at 2.48, 2 at 2.50 and 1 at 2.52 Å) and 1 Er at 2.93 Å", "Ni2": "5 Si (1 at 2.27, 2 at 2.41 and 2 at 2.45 Å), 6 Ni at 2.52 to 2.88 Å and 1 Er at 3.19 Å [2 more Ni at 3.06 Å]", "Ni3": "4 Si (1 at 2.23, 1 at 2.27 and 2 at 2.33 Å), 5 Ni (1 at 2.53, 2 at 2.67 and 2 at 2.88 Å) and 3 Er (2 at 2.99 and 1 at 3.04 Å)", "Ni4 and Ni5": "4 Si at 2.28 to 2.39 Å, 5 Ni at 2.50 to 2.69 Å and 3 Er at 2.94 to 3.24 Å [more Ni from 3.19 Å]", "Si1": "7 Ni at 2.27 to 2.37 Å and 2 Er at 2.88 Å", "Si2 and Si3": "7 Ni at 2.23 to 2.45 Å, 1 Si at 2.80 Å and 2 Er at 2.90 to 2.92 Å"}, "shortest_distances_of_other_pairs_Å": {"Er–Er": 3.75}, "lowest_mixture_of_other_formulas": [{"formula": "Er2Ni12Si7", "space_group": "P-6", "share_of_atoms": 0.778, "formation_energy_eV_per_atom": -0.686, "structure_is_from": "Alexandria"}, {"formula": "ErNi3Si2", "space_group": "C2/m", "share_of_atoms": 0.222, "formation_energy_eV_per_atom": -0.792, "structure_is_from": "Alexandria"}], "energy_above_that_mixture_meV_per_atom": -17}, "notes_on_the_results": {"notes": ["The relaxed crystal is itself among the listed phases, one from the Materials Project, and the Materials Project or the COD lists a sample in its space group.", "No lower state came from starting with parallel or opposed spins."]}, "run_times": {"relaxation_and_ground_state": ["The learned potential PET-OMat, first guess at the structure, which DFT may not use (36 atoms): 12 s on 4 vCPUs (AMD EPYC).", "Our DFT code, r²SCAN single point (36 atoms, 20 k-points, spin-polarised): 82 s on 4 vCPUs (Intel Xeon).", "Our DFT code, r²SCAN single point, 15 runs: from 16 s (36 atoms, 80 k-points, light settings) to 76 s (36 atoms, 80 k-points, spin-polarised, light settings) on 16 vCPUs (Intel Xeon), summing to 13 min.", "Our DFT code, r²SCAN relaxation (36 atoms, 100 k-points, 5 steps): 62 s on 16 vCPUs (Intel Xeon).", "Our DFT code, r²SCAN single point with band energies (36 atoms, 108 k-points, bands at 126 k-points): 1.9 min on 16 vCPUs (Intel Xeon).", "Together these used 4.3 vCPU-hours."]}}